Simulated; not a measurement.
{"title": "A matched pair for the selective deposition of HfO₂: HfCp(NMe₂)₃, with no inhibitor, on Cu(111) and on SiO₂", "precursor": "HfCp(NMe₂)₃ [(cyclopentadienyl)tris(dimethylamido)hafnium]", "series": ["Selective deposition: HfCp(NMe₂)₃ [(cyclopentadienyl)tris(dimethylamido)hafnium], with no inhibitor, on two surfaces. The first is each member in turn, and the second is amorphous SiO₂ with 4.1 OH per nm²", "Selective deposition: each precursor, with no inhibitor, on two surfaces. The first is bare Cu(111), and the second is amorphous SiO₂ with 4.1 OH per nm²", "Selective deposition: HfCp(NMe₂)₃ [(cyclopentadienyl)tris(dimethylamido)hafnium], with no inhibitor, on two surfaces. The first is bare Cu(111), and the second is each member in turn"], "method": "Plane-wave PAW DFT, on periodic slabs. Learned potentials quenched any glass and proposed the poses and paths, and r²SCAN+rVV10 refined the lowest, so it gives the structures, bond lengths and charges. The other functionals' energies are single points on those structures, with hybrids only where the slab has a gap. A lower pose or path may exist, and only a few sorts of first reaction were searched.", "known_errors": "Such calculations failed our test of whether they predict a measured selectivity. A kinetic rule, which we fixed beforehand, turned their energies into a call of growth on one surface, on the other, or with no selectivity. It was right for 22 of 50 published cases (44%), where always saying “no selectivity” is right for 25. Of the 25 selective cases it got 6 and had 3 backwards, and it called 9 of the other 25 selective. Where all the functionals agreed it was right for 19 of 38. On 24 further cases it got 11, as does that same guess. This tests the slabs, the energies and that rule together, and says nothing of any one energy's accuracy. The simpler comparisons of rates that are given here weren't tested themselves, and neither they nor the methods' agreement should be read as a forecast of whether or where a film grows. Each surface is one small, ideal patch, which is taken to stay as it is. A rate is that of the most reactive site that was found, however scarce, so a face with few such sites can seem as reactive as one with many. Steps, grain boundaries, dirt, later reactions, the precursor's decomposition in the gas and the growth of nuclei are left out, so a ratio of first steps' rates isn't a film's selectivity. This method's transition states missed our check against measurements: r²SCAN+rVV10 put 18 of 19, mostly of small molecules on silicon and metals, lower against the gas than experiments do, and was off by 0.38 eV on average (76% of their mean size, or 3.7 decades in a rate at 250 °C), and rev-vdW-DF2 by 0.30 eV (59%). A second check judged r²SCAN+rVV10's mean errors by pass marks that we fixed beforehand. Its measurements are mostly of small molecules, and its desorptions mostly of weakly bound ones, near 200 K. The 55 free-energy barriers to desorption from metals were 22% off, mostly too high, which passes, but is no better than guessing one value for all (rev-vdW-DF2 was 30% off, mostly too low, and misses). Without Au and Ag r²SCAN+rVV10's error is 32%, which would miss. The 31 on bare oxides and graphite were 18% off, which passes (rev-vdW-DF2 was 29% off, and misses). The 20 prefactors of desorption were 1.5 decades off, mostly too high, which only just passes, but is no better than guessing one value for all. The 16 free-energy barriers to a first reaction on metals were 26% off, mostly too low, which misses (rev-vdW-DF2 was 26% off, mostly too low, and misses). The 14 free-energy barriers to a layer's decomposition on metals were 51% off, mostly too high, which misses, and is no better than guessing one value for all (rev-vdW-DF2 was 50% off, and misses). The worst was four times too high, in a perfect layer that left its fragments no free site, and 3 more layers gave no value. The 10 chances that a precursor reacts at a collision were 4.2 decades off, too high in 8, which misses, and is no better than guessing one value for all (rev-vdW-DF2 was 4.0 decades off, too high in 8, and misses). About half of those references are our estimates from the dose that saturates a face, whereas the calculation is for its best site. The 12 chances that H₂ or CH₄ reacts at a collision with a metal were 1.6 decades off, too high in 12, which passes (rev-vdW-DF2 was 1.0 decades off, too high in 10, and passes). The 43 full layers' densities were 27% off, which misses. On metals the outcome was right for 42 of 43 molecules that react on heating, and 18 of 27 that leave whole, which misses. Another 5 of its slowest cases hadn't ended. No rate was checked for a precursor of Mo, Ru or Hf, on a native oxide, or for any precursor on a layer. The SiO₂ slab isn't in its lowest form. The values here count from the slab as it was prepared, unless they say otherwise.", "definitions": "Energies are electronic ones, in eV, with no zero-point term. A binding energy, a top and a reaction energy count from the surface and the molecule apart, and are negative where they lie lower. A reaction's top is its highest saddle, or what stands in for one, and its products may lie higher still. Its barrier is that top above the whole molecule's bound state, as it's given. No barrier was searched between that state and the gas or a path's start, so the desorption barrier is taken as the binding's size. A reaction's values are those of the site where its path was followed, and its product may lie lower at another. A table of the fastest reaction's rates takes each method's own fastest at each temperature. A star marks what is bound to the surface, and ·H a molecule or ligand that has taken up a hydrogen.", "rates": {"about": "Rates are by transition-state theory, from each named method's energies on r²SCAN+rVV10's structures, with a value for each temperature. The spread is the range of the methods' logarithms. rev-vdW-DF2 and optB88-vdW are close kin, so their agreement shows little. Gases are ideal, with their translation, rigid rotation, symmetry number and spin. Calculated vibrations are r²SCAN+rVV10's harmonic ones, of the whole molecule and of the surface's light atoms that it engages. A small imaginary one counts as real, and any under 50 cm⁻¹ is raised to that. Estimated vibrations come from a rule of ours, which turns a gas's rigid motions into soft vibrations and is fitted to calculated ones, so their prefactors are only typical ones. On 919 calculated states, most of them outside that fit, it misses the free energy's thermal part by 12% on average (about 13-fold in a rate at 280 °C), and by far more with bulky ligands, so it's shifted to match a like calculated state where there is one. Every site is taken to cover 0.2 nm², to match the calculated one, to ignore its neighbours and to trap each molecule that strikes it while it's empty. Desorption follows from that by detailed balance. “At once” marks a constant over kT/h, about 10¹³ s⁻¹, where this theory fails and no spread is given. A reaction's rate is how fast an unreacted site is converted for good, if that were its only reaction. A product can fall back until its by-product leaves, or until a further step uses it up, which is assumed to take a second. Only the time that a site spends unreacted is counted, so a rate can exceed that step's. An H atom that splits off an arriving molecule on a metal is assumed not to return. The rate includes the wait for a molecule, so it can't exceed the collisions, and methods that all reach that limit may still differ on the barrier. Tunnelling, other conformers and a weakly bound molecule's free gliding are left out, so the spread isn't the whole error. These are single steps on an ideal face, and not rates of growth.", "celsius": [150, 250, 350], "pressures_Pa": {"precursor": 10}}, "surfaces": {"Cu(111)": {"is": "bare Cu(111)", "work_function_eV": {"r²SCAN+rVV10": 4.93}}, "SiO₂": {"is": "amorphous SiO₂ with 4.1 OH per nm²", "note": "This is one patch of 1.5 nm² of one glass, whose sites differ from each other and from other patches'. It has strained small rings, and hollows about 5 Å deep.", "slab's_band_edges_from_the_vacuum_eV": {"r²SCAN+rVV10": {"highest_filled": -8.15, "lowest_empty": -1.93}, "HSE06-D3(BJ)": {"highest_filled": -9.09, "lowest_empty": -1.75}}}}, "precursor_on_the_clean_surfaces": {"Cu(111)": {"cell": "0.88 nm², 64 atoms before the gas, 4×4 k-points and 510 eV", "doubts": ["Some of these results are doubtful; see the notes after them."], "whole_molecule": {"held_by": "3 bonds between its N and the face's Cu and 3 bonds between its Hf and the face's Cu", "shortest_distances_Å": {"its N to the face's Cu": 2.24, "its Hf to the face's Cu": 3.09}, "its_most_stretched_bond": "Hf–N, by 4%", "bader_charge_of_the_bound_molecule_e": 0.0, "binding_energy_eV": {"r²SCAN+rVV10": -1.37, "rev-vdW-DF2": -0.8, "optB88-vdW": -1.01, "spread": "0.57 eV (42%)"}, "vibrations": "calculated", "desorption": {"log10_prefactor_per_second_at_250_C": 21.4, "log10_rate_constant_per_second": {"r²SCAN+rVV10": [5.9, 8.9, 10.8], "rev-vdW-DF2": [12.6, "at once", "at once"], "optB88-vdW": [10.1, 12.3, "at once"], "spread": [6.7, null, null]}}}, "fastest_reaction_by_r²SCAN+rVV10_at_250_C": {"equation": "HfCp(NMe₂)₃ → C₁₁H₂₂HfN₃* + H*, by C–H scission", "doubts": ["Some of these results are doubtful; see the notes after them."], "sort": "scission of one of its C–H bonds", "lengths_at_its_top_Å": {"C–H, parting": 1.83}, "bader_charge_of_the_gas's_atoms_at_its_end_e": 0.03, "barrier_eV": {"r²SCAN+rVV10": 0.72, "rev-vdW-DF2": 0.46, "optB88-vdW": 0.47, "spread": "0.26 eV (36%)"}, "reaction_energy_eV": {"r²SCAN+rVV10": -0.87, "rev-vdW-DF2": -0.5, "optB88-vdW": -0.7, "spread": "0.37 eV (43%)"}, "vibrations": "calculated", "log10_prefactor_per_second_at_250_C": 15.0, "notes_on_the_results": {"doubts": ["By r²SCAN+rVV10 at 250 °C its H could return within a second, so its rate holds only if that H is carried off."]}}, "log10_rate_of_the_fastest_reaction_per_site_per_second": {"r²SCAN+rVV10": [4.1, 3.9, 3.3], "rev-vdW-DF2": [2.5, 1.6, 0.9], "optB88-vdW": [4.0, 3.3, 2.5], "spread": [1.6, 2.3, 2.4]}, "other_reactions": [{"equation": "HfCp(NMe₂)₃ → Hf(C₅H₅)(NMe₂)₂* + NMe₂*", "doubts": ["Some of these results are doubtful; see the notes after them."], "r²SCAN+rVV10": {"reaction_energy_eV": -1.3}, "notes_on_the_results": {"doubts": ["At 250 °C its product mostly falls back.", "On its path the molecule comes near its periodic image, so the values include that contact."]}}, {"equation": "HfCp(NMe₂)₃ → Hf(NMe₂)₃* + C₅H₅*", "doubts": ["Some of these results are doubtful; see the notes after them."], "r²SCAN+rVV10": {"reaction_energy_eV": -1.75}, "notes_on_the_results": {"doubts": ["Another proposed path, which might be lower, came to nothing in DFT.", "On its path the molecule comes near its periodic image, so the values include that contact.", "Its reaction energy is that of a lower form of the product, to which no way was calculated."]}}], "notes_on_the_results": {"doubts": ["The bound molecule comes within 2.3 Å of its periodic image, so its energy includes that contact."]}}, "SiO₂": {"cell": "1.45 nm², 101 atoms before the gas, 1×1 k-points and 540 eV", "doubts": ["Some of these results are doubtful; see the notes after them."], "whole_molecule": {"held_by": "1 hydrogen bond between its N and the face's H", "shortest_distances_Å": {"its N to the face's H": 1.6}, "its_most_stretched_bond": "Hf–N, by 5%", "bader_charge_of_the_bound_molecule_e": 0.15, "binding_energy_eV": {"r²SCAN+rVV10": -1.3, "rev-vdW-DF2": -1.15, "optB88-vdW": -1.51, "HSE06-D3(BJ)": -1.37, "ωB97M-V": -1.32, "spread": "0.36 eV (28%)"}, "vibrations": "calculated", "desorption": {"log10_prefactor_per_second_at_250_C": 20.6, "log10_rate_constant_per_second": {"r²SCAN+rVV10": [6.2, 9.0, 10.9], "rev-vdW-DF2": [8.0, 10.4, 12.0], "optB88-vdW": [3.7, 6.9, 9.1], "HSE06-D3(BJ)": [5.4, 8.3, 10.3], "ωB97M-V": [6.0, 8.8, 10.7], "spread": [4.3, 3.5, 2.9]}}}, "fastest_reaction_by_r²SCAN+rVV10_at_250_C": {"equation": "O–H* + HfCp(NMe₂)₃ → O–Hf(C₅H₅)(NMe₂)₂* + HNMe₂", "sort": "exchange of its NMe₂ with the face's O–H", "lengths_at_its_top_Å": {"O–H, parting": 1.85, "H–N, forming": 1.02, "Hf–O, forming": 2.92}, "barrier_eV": "Its top lies below the bound state that is given.", "reaction_energy_with_the_by_product_in_the_gas_eV": {"r²SCAN+rVV10": -1.74, "rev-vdW-DF2": -1.66, "optB88-vdW": -1.95, "HSE06-D3(BJ)": -1.9, "ωB97M-V": -1.85, "spread": "0.29 eV (17%)"}, "desorption_barrier_of_the_by_product_eV": {"r²SCAN+rVV10": 0.58, "rev-vdW-DF2": 0.46, "optB88-vdW": 0.57, "HSE06-D3(BJ)": 0.44, "ωB97M-V": 0.62, "spread": "0.18 eV (31%)"}, "vibrations": "calculated"}, "log10_rate_of_the_fastest_reaction_per_site_per_second": {"r²SCAN+rVV10": [4.1, 4.1, 4.0], "rev-vdW-DF2": [4.1, 4.1, 4.0], "optB88-vdW": [4.1, 4.1, 4.0], "HSE06-D3(BJ)": [4.1, 4.1, 4.0], "ωB97M-V": [4.1, 4.1, 4.0], "spread": [0.0, 0.0, 0.0]}, "other_reactions": [{"equation": "O–H* + HfCp(NMe₂)₃ → O–Hf(NMe₂)₃* + CpH", "doubts": ["Some of these results are doubtful; see the notes after them."], "r²SCAN+rVV10": {"reaction_energy_with_the_by_product_in_the_gas_eV": -0.67}, "notes_on_the_results": {"doubts": ["Another proposed path, which might be lower, came to nothing in DFT."]}}], "notes_on_the_results": {"doubts": ["One of its paths starts from a minimum at about -1.8 eV in r²SCAN+rVV10, which lies below the bound molecule but wasn't counted as whole. A molecule that settles there is held more firmly, and may face higher barriers, than is given."]}}}, "comparison": {"about": "These are calculated steps on ideal slabs, and no forecast of whether or where a film grows, even where the methods agree. A rule that we built on such steps called 22 of 50 published cases of selective deposition rightly (44%), where always saying “no selectivity” gets 25. What follows comes from the same states as the rates above. The precursor's uptake is how often an empty site gains it for at least a second. Where the bound molecule stays that long, every collision is assumed to count, less any that a calculated saddle before that state turns back. Otherwise it's the collisions times the chance of its likeliest reaction that leaves its central atom there. It has a range where a product can fall back or carry that atom off, or where the whole molecule, if it ignored its neighbours, would fill most sites but leaves within a second, as the further step that uses that state up takes a second or no time. Where r²SCAN+rVV10 has a by-product leave within that second, its calculated exit is the further step, and gives no range.", "log10_of_the_precursor's_uptake_on_Cu(111)_over_that_on_SiO₂": {"r²SCAN+rVV10": [0.0, -0.1, -0.8], "rev-vdW-DF2": [-1.6, -2.5, -3.1], "optB88-vdW": [-0.1, -0.8, -1.6], "spread": [1.6, 2.4, 2.3]}, "at_250_C": "By r²SCAN+rVV10, on Cu(111) the precursor is taken up by reacting (HfCp(NMe₂)₃ → C₁₁H₂₂HfN₃* + H*, by C–H scission), at about 10^4 s⁻¹. On Cu(111) that holds only if the H that it loses doesn't return, which is unlikely unless it reacts further, as the step is uphill in free energy even with that H gone as H₂. On SiO₂ the precursor is taken up by reacting (O–H* + HfCp(NMe₂)₃ → O–Hf(C₅H₅)(NMe₂)₂* + HNMe₂), at about 10^4 s⁻¹. Its calculated uptake is within tenfold on the two by r²SCAN+rVV10 and optB88-vdW, but at least tenfold faster on SiO₂ by rev-vdW-DF2. It's over 1 s⁻¹ on both by all 3 methods."}, "run_times": {"about": "Measured hours of all the calculations that this pair draws on, most of which other records share. A card is a GPU.", "programs": ["dft", "dft", "PET-MAD-S 1.6.0", "dft-python", "simple-dftd3 1.7"], "r²SCAN+rVV10": {"core_hours": 1061.42, "card_hours": 0.39}, "rev-vdW-DF2": {"core_hours": 49.46}, "optB88-vdW": {"core_hours": 45.99}, "HSE06-D3(BJ)": {"core_hours": 2.48, "card_hours": 0.08}, "ωB97M-V": {"core_hours": 16.42, "card_hours": 0.17}, "searches, and other runs": {"core_hours": 236.28, "card_hours": 0.08}}}